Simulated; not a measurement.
{"formula": "C12H19N3O3", "space_group": "P2_1", "property": "relaxed structure and formation energy", "method": {"name": "r²SCAN+rVV10", "program": "dft", "known_error": "On molecular and organic crystals with hydrogen in our tests, none with a Hubbard U, it put 14 formation energies 0.1 eV per atom below their measured enthalpies, and made volumes 5% too small, on average. Its competing phases and elements may have used any of our builds. Put on one zero, their energies agreed within 0.13 meV per atom in nine of ten, but about one magnetic run in fifty ended in another state."}, "notes": ["The hull is built from a list of measured and predicted phases of these elements, in the same method. Most of those were relaxed by a learned potential and then loosely by DFT, which in a few left the potential's cell as it was.", "The formation energy leaves out zero-point energy, which matters with so much hydrogen, and in our tests those of compounds rich in N–H bonds lay 0.06 to 0.19 eV per atom below their measured enthalpies.", "The cohesive energy is relative to free atoms, and not to free molecules.", "An organic compound can lie far above the hull and still keep, since its bonds change only over high barriers.", "The groups are judged by their atoms' distances, and leave out bonds to metals.", "A label such as C1 counts that element's sites, in the structure's order.", "The formation energy is relative to graphite, H₂ molecules, O₂ molecules and N₂ molecules.", "Our list of phases has no other structure of this formula, so none was compared.", "In a crystal of molecules, the gap in r²SCAN+rVV10 was typically 35 to 45% narrower than by G₀W₀ in our tests."], "structure": {"cell": {"a": 7.967, "b": 6.325, "c": 12.691, "beta": 92.02}, "sites": [["C", "2a", 0.013, 0, 0.3544], ["C", "2a", 0.1208, 0.8053, 0.3749], ["C", "2a", 0.1393, 0.4712, 0.0834], ["C", "2a", 0.1857, 0.2632, 0.1057], ["C", "2a", 0.1931, 0.5681, 0.9924], ["C", "2a", 0.2229, 0.6509, 0.7486], ["C", "2a", 0.2837, 0.8299, 0.3162], ["C", "2a", 0.2826, 0.1523, 0.0355], ["C", "2a", 0.2932, 0.4595, 0.9223], ["C", "2a", 0.3154, 0.7693, 0.6621], ["C", "2a", 0.3357, 0.2494, 0.944], ["C", "2a", 0.3584, 0.5692, 0.827], ["H", "2a", 0.0479, 0.063, 0.6085], ["H", "2a", 0.0616, 0.5573, 0.1373], ["H", "2a", 0.1159, 0.4947, 0.3297], ["H", "2a", 0.1512, 0.8036, 0.4599], ["H", "2a", 0.1382, 0.3267, 0.7397], ["H", "2a", 0.143, 0.767, 0.7866], ["H", "2a", 0.1452, 0.1877, 0.1772], ["H", "2a", 0.1566, 0.7301, 0.9756], ["H", "2a", 0.2427, 0.2182, 0.4713], ["H", "2a", 0.2573, 0.8331, 0.2311], ["H", "2a", 0.3191, -0.0098, 0.0521], ["H", "2a", 0.3497, 0.9746, 0.3392], ["H", "2a", 0.3388, 0.4011, 0.551], ["H", "2a", 0.3665, 0.6955, 0.3334], ["H", "2a", 0.3536, 0.1369, 0.5804], ["H", "2a", 0.4115, 0.162, 0.8894], ["H", "2a", 0.4347, 0.7054, 0.8515], ["H", "2a", 0.4402, 0.4613, 0.7851], ["H", "2a", 0.4567, 0.2368, 0.4776], ["O", "2a", 0.0525, 0.1737, 0.3939], ["O", "2a", 0.35, 0.9587, 0.6805], ["O", "2a", 0.3587, 0.6655, 0.5822], ["N", "2a", 0.0341, 0.6155, 0.3381], ["N", "2a", 0.1213, 0.4751, 0.7102], ["N", "2a", 0.3472, 0.2492, 0.5198]], "relaxed_in": "r²SCAN+rVV10", "before_relaxation": {"source": "a measured one from the Crystallography Open Database", "space_group": "P2_1", "cell": {"a": 8.049, "b": 6.425, "c": 12.95, "beta": 92.25}, "sites": [["C", "2a", 0.0142, 0, 0.3498], ["C", "2a", 0.1163, 0.8039, 0.3695], ["C", "2a", 0.1455, 0.4791, 0.0738], ["C", "2a", 0.1898, 0.2745, 0.0944], ["C", "2a", 0.1985, 0.5761, 0.9859], ["C", "2a", 0.2238, 0.6562, 0.7451], ["C", "2a", 0.2807, 0.8242, 0.3155], ["C", "2a", 0.2854, 0.1673, 0.0263], ["C", "2a", 0.2969, 0.4721, 0.9169], ["C", "2a", 0.313, 0.7662, 0.6574], ["C", "2a", 0.3385, 0.2646, 0.9376], ["C", "2a", 0.3602, 0.5813, 0.8229], ["H", "2a", 0.039, 0.0679, 0.631], ["H", "2a", 0.0785, 0.5528, 0.1203], ["H", "2a", 0.096, 0.5059, 0.33], ["H", "2a", 0.139, 0.7919, 0.442], ["H", "2a", 0.143, 0.3729, 0.736], ["H", "2a", 0.1515, 0.7592, 0.7799], ["H", "2a", 0.1542, 0.2083, 0.1553], ["H", "2a", 0.1672, 0.7163, 0.9724], ["H", "2a", 0.253, 0.2259, 0.475], ["H", "2a", 0.2585, 0.8427, 0.2411], ["H", "2a", 0.3153, 0.0267, 0.0401], ["H", "2a", 0.342, 0.945, 0.3431], ["H", "2a", 0.347, 0.3749, 0.546], ["H", "2a", 0.347, 0.6981, 0.3275], ["H", "2a", 0.35, 0.1479, 0.5658], ["H", "2a", 0.4035, 0.1894, 0.8906], ["H", "2a", 0.4272, 0.703, 0.8462], ["H", "2a", 0.4349, 0.4852, 0.7871], ["H", "2a", 0.448, 0.2319, 0.4819], ["O", "2a", 0.058, 0.1701, 0.3874], ["O", "2a", 0.3437, 0.955, 0.6706], ["O", "2a", 0.3573, 0.6579, 0.5821], ["N", "2a", 0.0289, 0.6216, 0.3283], ["N", "2a", 0.1228, 0.4803, 0.7106], ["N", "2a", 0.3477, 0.249, 0.5152]]}}, "values": {"formation_energy_eV_per_atom": -0.308, "energy_above_hull_meV_per_atom": 110, "cohesive_energy_eV_per_atom": 4.63, "band_gap_eV": 4.43, "gap_is_direct": false, "least_direct_gap_eV": 4.46, "density_g_per_cm3": 1.32, "volume_Å3_per_atom": 8.64, "magnetic_order": "none", "covalent_groups_of_non_metals_per_formula_unit": {"C12H15N2O3": 1, "NH4": 1}, "dimensions_of_bonding": 0, "is_polar": true, "nearest_neighbours_Å": {"H–N": 1.01, "C–H": 1.08, "C–O": 1.24, "C–C": 1.39}, "neighbours": {"C1": "1 O at 1.24 Å, 1 N at 1.33 Å (O–C–N 123°) and 1 C at 1.52 Å", "C2 and C6": "1 H at 1.09 to 1.10 Å, 1 N at 1.45 Å and 2 C at 1.52 to 1.54 Å", "C3, C4, C5, C8 and C11": "1 H at 1.08 to 1.09 Å and 2 C at 1.39 to 1.40 Å (C–C–C 120 to 121°)", "C7": "3 H at 1.09 Å and 1 C at 1.53 Å", "C9": "3 C (2 at 1.40 and 1 at 1.50 Å)", "C10": "2 O at 1.25 and 1.27 Å (126° apart) and 1 C at 1.54 Å", "C12": "2 H at 1.09 Å (107° apart) and 2 C at 1.50 and 1.53 Å (C–C–C 115°)", "H1": "1 N at 1.01 Å, facing 1 O at 2.63 Å (N–H···O 117°)", "H2, H4, H6, H7, H8, H10, H11, H12, H14, H16, H17 and H18": "1 C at 1.08 to 1.10 Å", "H3": "1 N at 1.01 Å, facing 1 O at 2.25 Å (N–H···O 119°)", "H5": "1 N at 1.02 Å, facing 1 O at 2.99 Å (N–H···O 134°, beyond van der Waals contact), with 1 N to the side at 2.13 Å (N–H···N 109°)", "H9": "1 N at 1.04 Å, facing 1 O at 1.80 Å (N–H···O 176°)", "H13, H15 and H19": "1 N at 1.04 to 1.05 Å, facing 1 O at 1.70 to 1.74 Å (N–H···O 167 to 176°)", "O1, O2 and O3": "1 C at 1.24 to 1.27 Å", "N1": "2 H at 1.01 Å (105° apart) and 1 C at 1.45 Å", "N2": "1 H at 1.02 Å and 2 C at 1.33 and 1.45 Å (C–N–C 123°)", "N3": "4 H (3 at 1.04 and 1 at 1.05 Å)"}, "lowest_mixture_of_other_formulas": [{"formula": "NH3·H2O", "space_group": "Pbca", "share_of_atoms": 0.568, "formation_energy_eV_per_atom": -0.675}, {"formula": "C", "share_of_atoms": 0.297}, {"formula": "CH4", "space_group": "I-43m", "share_of_atoms": 0.135, "formation_energy_eV_per_atom": -0.258, "structure_is_from": "the Materials Project"}], "energy_above_that_mixture_meV_per_atom": 110}, "measured": ["Measured at 105 K: a = 8.049 Å, b = 6.425 Å, c = 12.950 Å and β = 92.25° (Acta Crystallographica E, 2004; COD 2204541). The relaxed volume is 4.5% smaller. In the measured cell, the relaxed fractional coordinates put every atom but H within 0.16 Å of its measured place, and every H within 0.32 Å. A measured place of H is often rough, above all where it was found with X-rays, which hardly see H and put it too near the atom that it is bonded to."], "notes_on_the_results": {"notes": ["DFT reaches this structure both by itself and after a learned potential has taken the relaxation's first steps. No distortion of lower symmetry was looked for, except any that an order of spins or orbitals brings, so the crystal may be unstable against one.", "The strongest bonds, judged by their lengths, form separate C₁₂H₁₅O₃N₂ and NH₄ groups, and the shortest contact between those is H–O at 1.70 Å. Between atoms other than H it is O–N at 2.74 Å.", "No moments survive from a start with parallel spins.", "The band gap is indirect, from a point near k = (0.04, 0.43, 0.42) to a point near k = (0, 0.2, 0.5). At their nearest, the two edges' k-points lie 0.24 Å⁻¹ apart. The least direct gap lies at a point near k = (0, 0.3, 0.5). Here k is in the reciprocal axes of the conventional cell."]}, "run_times": {"relaxation_and_ground_state": ["The learned potential PET-MAD, first guess at the structure, which DFT may not use (74 atoms): 25 s on 4 vCPUs (Intel Xeon).", "r²SCAN+rVV10 single point, 2 runs (74 atoms, 18 k-points, spin-polarised): 26 to 29 s each on 16 vCPUs (Intel Xeon).", "r²SCAN+rVV10 relaxation, 3 runs (74 atoms): from 23 s (12 k-points, 13 steps) to 2.0 min (18 k-points, 17 steps) on 16 vCPUs, summing to 3.0 min.", "r²SCAN+rVV10 single point with band energies, 3 runs (74 atoms, 18 k-points): from 33 s (bands at 50 k-points) to 59 s (bands at 46 k-points) on 16 vCPUs (Intel Xeon), summing to 2.1 min.", "Together these used 98 vCPU-minutes."]}}